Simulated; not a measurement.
{"formula": "CsUTaS6", "space_group": "P312", "property": "effective masses", "method": {"name": "r²SCAN+rVV10 without spin–orbit coupling or phonons, as the bare bands' conductivity masses, averaged over each edge's carriers at 300 K", "program": "The DFT code and BoltzTraP2 26.3.1"}, "notes": ["A carrier's mass is the harmonic mean over directions.", "The distance to the next band is the least at one k-point, among the states within 0.1 eV of the edge.", "A density-of-states mass gives the effective density of states at 300 K, and can lie under the conductivity mass where a band isn't parabolic.", "Values are capped at 50 mₑ. A heavier mass is only rough, and the interpolation's noise can make it far too light.", "In reality an actinide's 5f bands are much changed by spin–orbit coupling and by correlation, which are left out, so the figures for any edge that is made of them are only a rough guide.", "The remaining notes are on the crystal's structure and ground state.", "The gap in r²SCAN+rVV10 is typically 20 to 30% too narrow, by our tests.", "With spin–orbit coupling a gap in r²SCAN+rVV10 is usually too narrow, so it needn't be nearer the real one than the gap without."], "caution": "Some of these results are doubtful; see the notes after them.", "values": {"electron_mass_mₑ": "over 50", "electron_masses_by_direction_mₑ": {"in the ab plane": 43, "along c": "over 50"}, "electron_density_of_states_mass_mₑ": 24, "effective_density_of_conduction_states_at_300_K_per_cm3": 2.9e+21, "conduction_bottom_at": "A", "distance_to_the_next_conduction_band_eV": 0.01, "hole_mass_mₑ": 1.7, "hole_masses_by_direction_mₑ": {"in the ab plane": 1.7, "along c": 1.6}, "hole_density_of_states_mass_mₑ": 1.9, "effective_density_of_valence_states_at_300_K_per_cm3": 6.7e+19, "valence_top_at": "Γ", "distance_to_the_next_valence_band_eV": 0.35}, "structure": {"cell": {"a": 6.453, "c": 7.877}, "sites": [["Cs", "1a", 0, 0, 0], ["U", "1d", "1/3", "2/3", 0.5], ["Ta", "1f", "2/3", "1/3", 0.5], ["S", "6l", 0.383, 0.0119, 0.3166]], "relaxed_in": "r²SCAN+rVV10", "starting_structure": "a calculated one from the Alexandria database"}, "ground_state": {"method": "r²SCAN+rVV10", "program": "dft", "energy_above_hull_meV_per_atom": 107, "magnetic_order": "none"}, "notes_on_the_results": {"notes": ["Electrons, whose edge lies at A: 42.6 mₑ in the ab plane and 210 along c, with a harmonic mean of 58. Their density-of-states mass, with all bands and valleys, is 24.0 mₑ. At the edge's own wavevector, the next band lies 0.25 eV higher. Among the states within 0.1 eV of the edge, that vertical distance falls to about 0.01 eV.", "HSE06 puts the conduction bottom at M, so the electrons' masses may differ from these."], "on_the_method": {"known_error": "We have no test on bands as narrow as its electrons', whose masses depend strongly on the functional, and whose real carriers often hop as small polarons."}}, "run_times": {"this_property": ["r²SCAN+rVV10 single point with band energies (9 atoms, 48 k-points, bands at 33 k-points): 23 s on 4 vCPUs (Intel Xeon).", "r²SCAN+rVV10 single point with band energies, 4 runs (9 atoms, 48 k-points): from 12 s (bands at 320 k-points) to 32 s (bands at 185 k-points) on 16 vCPUs, summing to 82 s.", "BoltzTraP2, band interpolation and Boltzmann transport (9 atoms, 8 bands, 315 irreducible k-points): 5 s on 4 vCPUs (AMD EPYC).", "Together these used 24 vCPU-minutes."]}}